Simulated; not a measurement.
{"formula": "TiPt3", "space_group": "P6_3/mmc", "property": "orbital make-up of the electronic states", "method": {"name": "r²SCAN, with Löwdin's projections of the states", "program": "our DFT code", "known_error": "In our tests on 61 crystals, our DFT code and VASP agreed within 0.05 eV on a centre and 1 point on a share nine times in ten, but another choice of orbitals often changes a share by 10 to 60% of itself, and typically moves a centre by 0.1 eV, or by 0.3 for an early metal's d and 0.7 for a metal's p."}, "notes": ["Our DFT code projects the states on free atoms' orbitals, made orthogonal by Löwdin's method, and our own script averages over energy, so counts and shares are approximate.", "A shell's centre is the mean energy of the middle 80% of its filled states, over all its element's atoms, and its marks are the means around their 10% and 90% points. Its count includes its share of the bonds, so a formally empty shell has one too.", "Energies are from the Fermi level, and states are counted down to −12 eV, or −17 for Ti 3d. A shell may have gaps between its marks, so its centre is a mean and needn't be a level. Weight in a distant band can pull a mark far out, and the centre too.", "Densities of states are of both spins, and are converged to about 5%, except beside narrow peaks and in dips. Those at the Fermi level are averaged over about 0.1 eV, so beside a steep edge they take in its tail.", "The rest of the states lies in shells that aren't named, such as most elements' outer s, or in no orbital, as between the atoms. Most metals' empty p shells aren't projected on, so their neighbours' counts and shares take in part of that weight.", "These states are calculated without spin–orbit coupling, which would split Pt 5d."], "structure": {"cell": {"a": 5.551, "c": 9.039}, "sites": [["Ti", "2a", 0, 0, 0], ["Ti", "2c", "1/3", "2/3", 0.25], ["Pt", "6g", 0.5, 0, 0], ["Pt", "6h", 0.8332, 0.6664, 0.25]], "relaxed_in": "r²SCAN", "starting_structure": "a calculated one from the Materials Project"}, "values": {"filled_shells": {"Ti 3d": {"electrons_per_atom": 2.7, "centre_eV": -3.3, "lower_mark_eV": -6.3, "upper_mark_eV": -1.2}, "Pt 5d": {"electrons_per_atom": 8.9, "centre_eV": -3.99, "lower_mark_eV": -6.3, "upper_mark_eV": -1.4}}, "states_at_the_fermi_level_per_eV_per_atom": 0.24, "mean_states_per_eV_per_atom_in_ranges_from_the_fermi_level": {"−1.5 to 0 eV": 0.62, "−0.3 to 0 eV": 0.36, "0 to 0.3 eV": 0.4, "0 to 1.5 eV": 1.24}, "shares_at_the_fermi_level_percent": {"Pt 5d": 55, "Ti 3d": 27, "the rest": 19}, "states_at_the_fermi_level_per_eV_per_atom_of_its_element": {"Ti 3d": 0.26, "Pt 5d": 0.18}}, "ground_state": {"method": "r²SCAN", "program": "our DFT code", "energy_above_hull_meV_per_atom": 0, "magnetic_order": "none"}, "notes_on_the_results": {"notes": ["Within 1.5 eV of the Fermi level the density of states, per eV and atom and averaged over about 0.1 eV, is highest (1.77) at +0.80 eV. Within 1.5 eV of the Fermi level it is lowest (0.22) at −0.05 eV."]}, "run_times": {"this_property": ["Our DFT code, r²SCAN single point with density of states (16 atoms, 256 k-points, 1,568-point k-mesh for the density of states): 37 s on 16 vCPUs (Intel Xeon)."]}}